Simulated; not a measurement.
{"material": "amorphous SiO₂/largely crystalline HfO₂ with an oxide layer of 75% Lu and 25% Ca", "family": "dipole layers between amorphous silica and largely crystalline hafnia", "design": {"dopant": "Ca", "codopant": "Lu", "share": 75}, "added_cations_1e14_per_cm2": {"Ca": 1.81, "Lu": 5.44}, "method": "Learned potentials made this structure. NEP89 quenched the two films, and PET-MAD relaxed them, and then, with every mass set to 25 u, melted the middle of the stack at 5000 K, held it at 3200 K for 4.5 ps, cooled it to 1400 K in 9 ps and then to 100 K, and relaxed it. r²SCAN at 500 eV (PAW, Γ point, dipole correction) then relaxed it for up to 12 steps, towards 0.12 eV/Å. Atoms tagged 0 stayed where the potentials put them, and those tagged 2 moved as one body. The undoped stacks' and crystalline oxides' values were calculated beforehand in the DFT code, with the same PAW files. A threshold shift is the vacuum step of a blank, which is the same stack with a layer of HfO₂, less this stack's.", "check_against_measurements": "This method missed its check: for six elements, differences between mean shifts were 0.32 V off, where 0.25 was allowed and predicting no change gives 0.44. That supports a large change's direction, and not its size. The other quantities are unchecked. No measured shift was compared for Ca. No measured shift was compared for Lu.", "limits": "There is no silicon channel, gate metal or fixed charge, and the layer was put at the interface by hand. The potentials have no explicit long-range electrostatics. PET-MAD's energies favour large dipoles more than r²SCAN's do, so it probably exaggerates differences between layers. The slab's free faces can set its gap. The melt's height is fixed by an assumed volume for each oxide, which the added thickness mostly repeats.", "note": "This is one small glass. Its step scatters from glass to glass by 0.6 to 1.2 V, depending on the layer, so only the mean of many is a prediction. A state's shares are as the DFT code divides it among the atoms, and another division would give other shares.", "zero_of_the_shifts": "The blank only adds HfO₂ to HfO₂, which should shift nothing, yet its vacuum step lies 0.26 ± 0.05 V from that of the stack with no layer, for an unknown cause. So the zero of these shifts is unsure by about that much, and those from the blank were mostly more negative than the measured ones.", "threshold_shift_of_all_cells_V": {"mean": -0.442, "standard_error": 0.078, "cells": 128, "mean_from_the_stack_with_no_layer": -0.178}, "r2SCAN": {"vacuum_step_hafnia_less_silica_eV": -2.055, "slab_gap_eV": 3.973, "highest_filled_state_shares": {"O": 0.94, "Si": 0.04, "Hf": 0.0, "Lu": 0.0, "Ca": 0.01}, "lowest_empty_state_shares": {"O": 0.4, "Si": 0.0, "Hf": 0.59, "Lu": 0.0, "Ca": 0.0}, "threshold_shift_V": 0.056, "largest_force_left_eV_per_angstrom": 0.415, "dopants": {"Ca": {"effective_coordination_number": 4.87, "oxygen_bond_angstrom": 2.307, "share_of_its_oxygens_on_Si": 0.4, "share_of_its_oxygens_on_Hf": 0.6}, "Lu": {"effective_coordination_number": 5.14, "oxygen_bond_angstrom": 2.191, "share_of_its_oxygens_on_Si": 0.38, "share_of_its_oxygens_on_Hf": 0.58}}, "Si_O_Si_bridges": 45, "oxygens_on_one_Si": 7, "O_O_bonds": 0}, "HSE06_on_that_structure": {"vacuum_step_hafnia_less_silica_eV": -2.16, "slab_gap_eV": 5.073}, "structure_from_the_learned_potentials": {"cell_angstrom": [10.5, 10.5, 29.0], "elements": "O O O O Si O O Si O O O Si O O Si O O Si O O O O O O O O O O Si O Si O Si O O Si O Si O O O O Si O Si O O Si O O Si Si Si O O Si O O O O O Si Si O Si Si O Si Si Si O O O O O O O O O O O Hf Hf O Hf Hf O O O O O O O O O O O O O Hf O Hf O Hf O O O Hf O O O O Hf O O O O O Hf O Hf O Hf Hf Hf Hf Hf Hf Hf Hf O O O Hf Hf O O Hf O O O Hf O Hf Lu Lu Lu Ca O O O O Lu O Lu O O O Lu O O Ca O", "tags": "1011110101001111001100110100100110001000100101010101011100000001010010011121111122212121112221212222221212111222111122121121111121221222222211121111111111111111111", "positions_angstrom": [[1.487, 1.805, 10.165], [8.316, 8.392, 5.571], [4.202, 4.237, 12.341], [2.255, 2.469, 12.566], [0.956, 1.615, 11.719], [8.623, 4.633, 12.365], [6.318, 6.711, 5.392], [3.028, 3.688, 13.366], [1.421, 1.264, 5.646], [6.067, 8.79, 10.063], [6.534, 1.057, 6.071], [5.37, 5.598, 6.084], [3.761, 9.865, 10.3], [4.207, 5.4, 9.948], [9.14, 9.912, 11.286], [1.617, 8.471, 13.959], [9.181, 1.003, 5.712], [1.27, 0.757, 8.943], [5.498, 0.788, 12.981], [10.073, 0.658, 11.018], [0.269, 9.429, 5.847], [5.67, 9.144, 5.879], [8.041, 7.217, 12.547], [3.124, 7.548, 9.032], [2.613, 5.385, 7.687], [6.394, 5.642, 11.323], [7.86, 4.992, 8.248], [8.038, 2.604, 7.429], [4.763, 5.515, 11.495], [3.978, 0.631, 5.847], [2.709, 4.539, 6.303], [8.911, 6.121, 10.244], [2.595, 8.785, 9.943], [3.137, 3.019, 6.6], [5.168, 0.045, 8.144], [8.206, 8.943, 8.471], [1.346, 9.671, 9.403], [0.126, 0.5, 6.23], [1.202, 4.577, 5.71], [2.591, 0.856, 8.016], [3.635, 2.848, 14.62], [9.595, 8.329, 7.892], [6.825, 8.054, 6.153], [1.992, 8.263, 11.396], [2.78, 1.459, 6.515], [6.0, 0.88, 10.436], [8.992, 4.563, 5.909], [7.998, 5.927, 11.607], [10.44, 6.802, 5.918], [7.651, 2.305, 11.853], [10.389, 5.257, 6.391], [1.215, 9.111, 12.531], [3.793, 6.082, 8.528], [7.783, 10.24, 12.185], [9.331, 3.603, 10.05], [6.666, 1.012, 11.908], [3.939, 5.173, 5.415], [8.042, 10.459, 7.905], [7.034, 8.044, 7.782], [0.086, 0.824, 7.842], [4.993, 6.322, 7.484], [9.786, 8.22, 6.277], [7.77, 4.099, 6.899], [8.662, 9.066, 10.033], [9.235, 4.966, 9.118], [5.28, 10.104, 9.692], [6.305, 4.276, 6.24], [5.329, 0.082, 6.521], [8.978, 3.226, 11.622], [7.97, 1.132, 6.794], [10.423, 5.112, 8.026], [10.064, 9.014, 12.386], [4.359, 8.755, 17.878], [9.856, 3.497, 19.77], [5.755, 7.006, 23.554], [9.869, 6.99, 19.95], [4.548, 10.29, 15.74], [9.921, 5.439, 17.964], [4.591, 10.477, 19.944], [4.524, 7.018, 15.833], [8.518, 1.754, 21.791], [1.798, 8.751, 23.18], [4.384, 0.003, 22.081], [2.17, 4.95, 13.982], [9.631, 3.504, 22.081], [6.031, 5.237, 19.445], [5.796, 5.249, 21.598], [7.093, 8.55, 17.485], [7.143, 7.054, 19.646], [7.404, 5.26, 17.797], [8.197, 7.0, 23.606], [2.945, 0.002, 23.605], [3.268, 5.253, 21.792], [4.622, 3.473, 19.971], [0.504, 7.004, 23.552], [1.895, 7.034, 19.275], [5.755, 3.502, 23.556], [0.547, 8.75, 21.595], [2.945, 3.502, 23.608], [1.797, 5.252, 23.18], [8.196, 0.002, 23.604], [7.05, 8.751, 23.181], [1.908, 3.523, 19.86], [1.798, 1.75, 23.18], [9.788, 8.628, 17.983], [0.546, 5.253, 21.594], [10.229, 0.012, 19.962], [0.621, 8.677, 19.502], [4.611, 6.981, 19.854], [3.268, 1.753, 21.792], [8.52, 8.751, 21.791], [8.517, 5.253, 21.79], [8.528, 6.959, 18.217], [2.058, 0.344, 15.713], [2.022, 7.126, 16.284], [9.849, 1.621, 17.988], [8.196, 3.504, 23.608], [5.796, 1.744, 21.598], [3.354, 6.752, 17.787], [0.545, 1.743, 21.596], [3.336, 3.444, 18.416], [7.096, 10.399, 19.473], [7.048, 1.75, 23.182], [5.762, 8.783, 19.481], [3.306, 0.189, 17.361], [0.788, 5.276, 19.428], [0.621, 1.881, 19.512], [8.565, 3.491, 17.959], [4.382, 3.503, 22.084], [6.028, 1.701, 19.384], [2.945, 7.002, 23.606], [5.796, 8.75, 21.598], [2.066, 4.941, 17.751], [9.634, 0.003, 22.079], [7.048, 5.252, 23.182], [3.268, 8.752, 21.791], [0.505, 3.504, 23.55], [4.383, 7.004, 22.081], [5.755, 0.003, 23.554], [0.504, 0.002, 23.552], [6.66, 8.667, 14.442], [5.619, 8.629, 16.068], [9.615, 10.368, 15.749], [9.634, 7.003, 22.079], [8.692, 8.477, 14.141], [3.066, 6.837, 14.244], [8.467, 10.469, 17.819], [0.373, 5.366, 15.839], [7.321, 1.858, 17.707], [9.682, 7.343, 15.557], [4.518, 1.783, 17.938], [1.594, 0.212, 12.549], [0.709, 8.837, 16.132], [1.958, 1.848, 17.899], [3.61, 0.896, 13.994], [4.574, 5.109, 17.987], [4.319, 6.799, 12.419], [10.316, 2.654, 12.354], [0.288, 1.641, 16.098], [9.675, 3.447, 16.186], [1.768, 9.56, 18.098], [6.054, 8.318, 12.177], [7.112, 3.485, 19.616]]}, "structure_after_r2SCAN": {"cell_angstrom": [10.5, 10.5, 29.0], "elements": "O O O O Si O O Si O O O Si O O Si O O Si O O O O O O O O O O Si O Si O Si O O Si O Si O O O O Si O Si O O Si O O Si Si Si O O Si O O O O O Si Si O Si Si O Si Si Si O O O O O O O O O O O Hf Hf O Hf Hf O O O O O O O O O O O O O Hf O Hf O Hf O O O Hf O O O O Hf O O O O O Hf O Hf O Hf Hf Hf Hf Hf Hf Hf Hf O O O Hf Hf O O Hf O O O Hf O Hf Lu Lu Lu Ca O O O O Lu O Lu O O O Lu O O Ca O", "tags": "1011110101001111001100110100100110001000100101010101011100000001010010011121111122212121112221212222221212111222111122121121111121221222222211121111111111111111111", "positions_angstrom": [[1.511, 1.892, 10.088], [8.316, 8.392, 5.571], [4.289, 4.225, 12.274], [2.253, 2.523, 12.442], [0.966, 1.664, 11.614], [8.745, 4.678, 12.386], [6.318, 6.711, 5.392], [3.029, 3.75, 13.219], [1.421, 1.264, 5.646], [6.285, 8.941, 9.932], [6.534, 1.057, 6.071], [5.37, 5.598, 6.084], [3.889, 9.785, 10.352], [4.261, 5.332, 9.88], [9.138, 10.016, 11.189], [1.57, 8.537, 13.784], [9.181, 1.003, 5.712], [1.27, 0.757, 8.943], [5.506, 0.951, 12.961], [10.09, 0.75, 10.882], [0.269, 9.429, 5.847], [5.67, 9.144, 5.879], [8.112, 7.245, 12.441], [3.166, 7.546, 9.025], [2.613, 5.385, 7.687], [6.491, 5.587, 11.262], [7.86, 4.992, 8.248], [8.038, 2.604, 7.429], [4.857, 5.467, 11.391], [3.978, 0.631, 5.847], [2.709, 4.539, 6.303], [8.976, 6.134, 10.219], [2.674, 8.786, 9.931], [3.137, 3.019, 6.6], [5.168, 0.045, 8.144], [8.206, 8.943, 8.471], [1.421, 9.699, 9.45], [0.126, 0.5, 6.23], [1.202, 4.577, 5.71], [2.591, 0.856, 8.016], [3.534, 2.981, 14.551], [9.595, 8.329, 7.892], [6.825, 8.054, 6.153], [2.034, 8.238, 11.357], [2.78, 1.459, 6.515], [5.98, 0.997, 10.413], [8.992, 4.563, 5.909], [8.083, 5.925, 11.577], [10.44, 6.802, 5.918], [7.646, 2.409, 11.859], [10.389, 5.257, 6.391], [1.19, 9.176, 12.367], [3.793, 6.082, 8.528], [7.8, 10.362, 12.08], [9.367, 3.612, 10.08], [6.66, 1.114, 11.881], [3.939, 5.173, 5.415], [8.042, 10.459, 7.905], [7.034, 8.044, 7.782], [0.086, 0.824, 7.842], [4.993, 6.322, 7.484], [9.786, 8.22, 6.277], [7.77, 4.099, 6.899], [8.76, 9.065, 10.001], [9.235, 4.966, 9.118], [5.354, 10.18, 9.676], [6.305, 4.276, 6.24], [5.329, 0.082, 6.521], [9.004, 3.253, 11.646], [7.97, 1.132, 6.794], [10.423, 5.112, 8.026], [10.06, 9.106, 12.262], [4.518, 8.606, 17.484], [9.929, 3.447, 19.221], [5.833, 6.966, 22.992], [9.96, 6.926, 19.377], [4.468, 10.219, 15.456], [10.044, 5.328, 17.409], [4.6, 10.482, 19.242], [4.544, 6.999, 15.378], [8.596, 1.715, 21.23], [1.876, 8.712, 22.618], [4.462, -0.037, 21.519], [2.108, 5.034, 13.633], [9.71, 3.465, 21.519], [6.164, 5.252, 18.877], [5.874, 5.209, 21.036], [7.212, 8.663, 16.945], [7.262, 7.052, 18.976], [7.52, 5.223, 17.207], [8.275, 6.961, 23.044], [3.023, -0.038, 23.043], [3.347, 5.213, 21.231], [4.732, 3.432, 19.439], [0.582, 6.964, 22.99], [2.006, 6.95, 18.823], [5.833, 3.462, 22.994], [0.626, 8.711, 21.033], [3.024, 3.462, 23.046], [1.875, 5.212, 22.618], [8.275, -0.038, 23.042], [7.128, 8.711, 22.62], [1.983, 3.54, 19.334], [1.876, 1.71, 22.618], [9.961, 8.639, 17.482], [0.624, 5.213, 21.032], [10.212, -0.011, 19.376], [0.732, 8.577, 19.012], [4.734, 6.914, 19.369], [3.346, 1.714, 21.23], [8.598, 8.712, 21.229], [8.595, 5.214, 21.228], [8.721, 6.904, 17.453], [1.948, 0.496, 15.439], [2.006, 7.15, 15.898], [10.191, 1.618, 17.26], [8.274, 3.464, 23.046], [5.874, 1.704, 21.036], [3.435, 6.682, 17.312], [0.623, 1.704, 21.034], [3.463, 3.397, 17.892], [7.174, 10.39, 19.03], [7.126, 1.711, 22.62], [5.99, 8.688, 18.943], [3.589, 0.118, 17.3], [0.891, 5.216, 18.894], [0.72, 1.84, 18.961], [8.698, 3.505, 17.4], [4.461, 3.464, 21.522], [6.18, 1.74, 18.836], [3.024, 6.962, 23.044], [5.874, 8.71, 21.036], [2.191, 4.886, 17.212], [9.712, -0.037, 21.517], [7.127, 5.212, 22.62], [3.346, 8.712, 21.229], [0.583, 3.464, 22.988], [4.462, 6.964, 21.52], [5.834, -0.036, 22.992], [0.583, -0.037, 22.99], [6.638, 8.766, 14.05], [5.63, 8.622, 15.658], [9.604, 10.253, 15.196], [9.712, 6.963, 21.517], [8.684, 8.556, 14.031], [3.029, 6.907, 13.884], [8.693, 10.469, 17.505], [0.358, 5.356, 15.303], [7.567, 1.798, 17.259], [9.382, 7.182, 15.451], [4.792, 1.856, 17.343], [1.601, 0.262, 12.404], [0.932, 9.04, 15.837], [2.368, 1.614, 17.902], [3.577, 1.002, 13.906], [4.708, 5.093, 17.463], [4.384, 6.811, 12.181], [10.302, 2.582, 12.436], [0.083, 1.637, 15.142], [9.596, 3.456, 15.559], [1.98, 9.449, 17.73], [6.133, 8.248, 11.942], [7.226, 3.505, 19.066]]}, "run_times": ["melt and quench of 2 cells with the learned potential PET-MAD, 64 runs (163 atoms): 2,431 to 6,362 s each on 4 vCPUs (AMD EPYC, Intel Xeon).", "r²SCAN relaxation, 128 runs (163 atoms): 152 to 1,458 s each on 16 vCPUs (AMD EPYC, Intel Xeon).", "HSE06 single point, 4 runs (163 atoms): 861 to 1,273 s each on 16 vCPUs (AMD EPYC, Intel Xeon)."]}